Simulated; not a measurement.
{"formula": "LuSi", "space_group": "Cmcm", "property": "relaxed structure and ground state", "method": {"name": "r²SCAN", "program": "dft", "in_general": "The crystal is relaxed with density functional theory in a plane-wave PAW code, using r²SCAN, a meta-GGA functional, with spin. DFT starts from a learned potential's guess (PET-MAD or PET-OMat) where that lies near the starting structure, and from the starting structure too where the guess goes far. A few collinear magnetic orders are tried wherever a moment survives, and the relaxation keeps the starting symmetry unless such an order lowers it. All this is at 0 K, for perfectly ordered crystals, without zero-point energy, spin–orbit coupling, a Hubbard U or long-range dispersion forces."}, "structure": {"cell": {"a": 4.135, "b": 10.231, "c": 3.75}, "sites": [["Lu", "4c", 0, 0.1403, 0.25], ["Si", "4c", 0, 0.4213, 0.25]], "relaxed_in": "r²SCAN", "starting_structure": "a calculated one from the Materials Project", "before_relaxation": {"space_group": "Cmcm", "cell": {"a": 4.155, "b": 10.261, "c": 3.744}, "sites": [["Lu", "4c", 0, 0.1407, 0.25], ["Si", "4c", 0, 0.4216, 0.25]]}}, "values": {"volume_Å3_per_atom": 19.83, "density_g_per_cm3": 8.5, "formation_energy_eV_per_atom": -0.848, "cohesive_energy_eV_per_atom": 5.35, "band_gap_eV": 0.0, "magnetic_order": "none"}, "notes_on_the_results": {"notes": ["Relaxed LuSi: space group Cmcm, 4 atoms in the primitive cell, 19.83 Å³ per atom, 8.50 g/cm³", "Neighbours: Lu has 7 Si (4 at 2.86, 1 at 2.87 and 2 at 3.05 Å) and 6 Lu (2 at 3.43 and 4 at 3.58 Å). Si has 2 Si at 2.47 Å (99° apart) and 7 Lu (4 at 2.86, 1 at 2.87 and 2 at 3.05 Å).", "Formation energy: −0.848 eV per atom, from hcp Lu (space group P6_3/mmc, ferromagnetic in r²SCAN, unlike the real metal; the moments lower it by about 25 meV per atom) and Si (space group Fd-3m).", "Cohesive energy: 5.35 eV per atom, from free atoms. The elements' own are Lu 4.33, Si 4.67. The calculated values leave out spin–orbit coupling, which lowers the cohesive energy of this crystal by 0.09 eV per atom, to 5.26. That estimate has only the changes in the elements' own cohesive energies.", "Magnetism: no moments. No lower state came from starting with parallel spins.", "Band gap (r²SCAN): none, so it is a metal. The density of states at the Fermi level, averaged over about 0.1 eV, is 0.42 per eV per atom."]}, "run_times": {"this_calculation": ["r²SCAN single point, 4 runs (4 atoms): from 6 s (400 k-points, light settings) to 9 s (400 k-points, spin-polarised, light settings) on 4 vCPUs (AMD EPYC), summing to 31 s.", "r²SCAN relaxation (4 atoms, 480 k-points, 6 steps): 12 s on 4 vCPUs (AMD EPYC).", "r²SCAN relaxation (4 atoms, 2,646 k-points, 5 steps): 16 s on 16 vCPUs (AMD EPYC).", "r²SCAN single point with band energies (4 atoms, 576 k-points, bands at 432 k-points): 17 s on 4 vCPUs (AMD EPYC).", "Together these used 8.3 vCPU-minutes."]}}